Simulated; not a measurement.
{"formula": "RbEu2F7", "space_group": "Cmmm", "property": "Bader charges", "method": {"name": "r²SCAN, with Bader's analysis of the density", "program": "our DFT code", "known_error": "In our tests on over 100 crystals, our DFT code's and VASP's mean charges of an element differed by 0.01 e in the median, and by about 0.3 e at most, in perchlorates, where our DFT code's match a calculation with all the electrons."}, "notes": ["A Bader charge is not an oxidation state: in a salt it's usually smaller, and in an alloy it also counts how the atoms share the space.", "Our own script averages the atoms' charges, and gives any maximum of the density on a bond between two like atoms of a non-metal or metalloid to those atoms.", "The remaining notes are on the crystal's structure and ground state.", "r²SCAN puts Eu's filled 4f levels too high, which narrows the gap of a compound of divalent Eu or closes it, and its volume can be 5% too small. It also binds trivalent Eu too weakly, by about 0.6 eV for each Eu atom beyond its usual error, in our test against measurement.", "Beside the open 4f shell of trivalent Ce, Eu or Yb, the gap in r²SCAN usually opens at the 4f levels, and was 4 to 8 times too narrow in our tests on five oxides.", "r²SCAN can choose the wrong magnetic order, or give one to a crystal that really has none."], "caution": "The crystal's structure or ground state is in some doubt; see the notes after the results.", "structure": {"cell": {"a": 7.144, "b": 11.596, "c": 4.458}, "sites": [["Rb", "2a", 0, 0, 0], ["Eu", "4j", 0, 0.3075, 0.5], ["F", "2c", 0.5, 0, 0.5], ["F", "4i", 0, 0.2853, 0], ["F", "8q", 0.1896, 0.1444, 0.5]], "relaxed_in": "r²SCAN", "starting_structure": "a calculated one, made by putting other elements into a structure from the Materials Project or the Crystallography Open Database and relaxing it with the learned potential PET-OMat"}, "values": {"mean_charges_e": {"Rb": 0.93, "Eu": 2.32, "F": -0.8}, "mean_basin_volumes_Å3": {"Rb": 28.4, "Eu": 14.7, "F": 17.0}}, "ground_state": {"method": "r²SCAN", "program": "our DFT code", "energy_above_hull_meV_per_atom": 58, "magnetic_order": "ferrimagnetic", "kind_of_order_is_decided_in_this_method": false}, "notes_on_the_results": {"notes": ["The basins leave out 4% of the cell, where the density is under 0.001 electrons per bohr³.", "The remaining notes are on the crystal's structure and ground state.", "Its Eu has a moment of about 6 μB, which marks it as trivalent, or nearly so. The real trivalent ion has no moment in its ground state, since its orbital moment, which is left out here, cancels its spin. r²SCAN also puts its one empty majority-spin 4f level at or just above the Fermi level, which closes any real gap or makes it far too narrow.", "The magnetic order is undecided, since the states that were compared may fill their orbitals differently. Its opposed Eu moments are equal, as in an antiferromagnet, and it counts as ferrimagnetic only because the cell that was calculated lacks the symmetry that relates their sites in the structure that is given.", "In its magnetic order, a distortion shifts atoms by up to 0.04 Å, which is averaged out in the structure that is given."]}, "run_times": {"this_property": ["Our DFT code, r²SCAN single point with Bader charges (20 atoms, 126 k-points, spin-polarised): 95 s on 16 vCPUs (AMD EPYC)."]}}